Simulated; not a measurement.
{"formula": "Ce2CuSbS5", "space_group": "Ima2", "property": "a calculation that gave no result", "of": {"calculation": "harmonic phonons", "settings": {"functional": "r2SCAN", "listed": true}}, "method": {"name": "harmonic phonons, for the crystal as relaxed in r²SCAN", "program": "dft"}, "notes": ["The remaining notes are on the crystal's structure and ground state.", "r²SCAN leaves the 4f electron of trivalent Ce at the Fermi level, which can make an insulator a metal. A partly filled 4f shell has several states in r²SCAN, and a calculation can end in one that is up to 0.1 eV per atom above the lowest.", "Beside the open 4f shell of trivalent Ce, Eu or Yb, the gap in r²SCAN usually opens at the 4f levels, and was 4 to 8 times too narrow in our tests on five oxides.", "r²SCAN can choose the wrong magnetic order, or give one to a crystal that really has none."], "caution": "The crystal's structure or ground state is in some doubt; see the notes after the results.", "structure": {"cell": {"a": 13.255, "b": 7.535, "c": 7.65}, "sites": [["Ce", "4a", 0, 0, 0], ["Ce", "4b", 0.25, 0.139, 0.3849], ["Cu", "4a", 0, 0, 0.5339], ["Sb", "4b", 0.25, 0.6759, 0.2178], ["S", "4b", 0.25, 0.5094, 0.498], ["S", "8c", 0.1052, 0.1828, 0.6703], ["S", "8c", 0.1015, 0.6572, 0.8304]], "relaxed_in": "r²SCAN", "starting_structure": "a measured one from the Crystallography Open Database"}, "ground_state": {"method": "r²SCAN", "program": "dft", "energy_above_hull_meV_per_atom": 29, "magnetic_order": "antiferromagnetic"}, "notes_on_the_results": {"notes": ["The spectrum isn't settled, since with the k-points and the smearing of the runs for the forces, and no atom moved, a moment ended 2.0 μB from its value in the relaxed crystal.", "The remaining notes are on the crystal's structure and ground state.", "The ground state's band edges weren't searched for again with spin–orbit coupling, so its gap with that may be too wide."]}, "run_times": {"this_calculation": ["r²SCAN single point, with its SCF unconverged, 2 runs (36 atoms, 96 k-points, spin-polarised): 42 to 52 min each on 16 vCPUs (Intel Xeon).", "r²SCAN single point (36 atoms, 96 k-points, spin-polarised): 60 min on 32 vCPUs (Intel Xeon).", "Together these used 57 vCPU-hours."]}}